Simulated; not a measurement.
{"formula": "Tl2ScGaCl6", "space_group": "R-3", "property": "electric field gradients and quadrupole couplings", "method": {"name": "r²SCAN+rVV10", "program": "dft", "known_error": "In our tests on 74 crystals, 83 quadrupole couplings of various elements lay typically 10% from the measured ones, and within 25% four times in five, though small ones can be far off."}, "notes": ["The gradients are for atoms at rest. Vzz is the tensor's principal value of largest size. A coupling is the size of eQVzz/h, for the isotope's tabulated quadrupole moment Q (Stone, IAEA, INDC(NDS)-0833, 2021).", "Spin–orbit coupling is left out, which can move the gradients at and beside Tl. In our tests it moved some heavy elements' by next to nothing, and Bi's in Bi₂Se₃ by over half.", "We haven't compared a gradient at Tl with measurement, so the known error doesn't cover it.", "The remaining notes are on the crystal's structure and ground state.", "The gap of a halide in r²SCAN+rVV10 is typically 25 to 35% too narrow, by our tests."], "values": {"sites": {"Tl": {"Vzz_1e21_V_per_m2": 4.43, "asymmetry": 0.0}, "Sc": {"Vzz_1e21_V_per_m2": 0.22, "asymmetry": 0.0, "isotope": "45Sc", "quadrupole_coupling_size_MHz": 1.17, "highest_NQR_line_MHz": 0.251}, "Ga": {"Vzz_1e21_V_per_m2": 1.45, "asymmetry": 0.0, "isotope": "69Ga", "quadrupole_coupling_size_MHz": 6.0, "highest_NQR_line_MHz": 3.0}, "Cl": {"Vzz_1e21_V_per_m2": 4.81, "asymmetry": 0.09, "Vzz_axis": "towards a neighbouring Sc", "isotope": "35Cl", "quadrupole_coupling_size_MHz": 9.5, "highest_NQR_line_MHz": 4.76}}}, "structure": {"cell": {"a": 7.674, "c": 16.379}, "sites": [["Tl", "6c", 0, 0, 0.2501], ["Sc", "3a", 0, 0, 0], ["Ga", "3b", 0, 0, 0.5], ["Cl", "18f", 0.0448, 0.4351, 0.7539]], "relaxed_in": "r²SCAN+rVV10", "starting_structure": "a calculated one from the Alexandria database"}, "ground_state": {"method": "r²SCAN+rVV10", "program": "dft", "energy_above_hull_meV_per_atom": 62, "magnetic_order": "none"}, "notes_on_the_results": {"notes": ["Among the atoms of Cl, Vzz lies along 3 different directions.", "By Löwdin's projections, Cl's p orbital along the axis of Vzz holds 1.76 electrons, and the two across it 1.85 each on average. These counts move charge from anions to cations, so they compare only between sites with like neighbours, and to about 0.03 electron. In our tests an imbalance of under 0.2 electron followed the gradient poorly.", "The remaining notes are on the crystal's structure and ground state.", "The crystal's relaxation began in space group R3 with 10 atoms in the primitive cell, and ended within 0.03 Å of the higher symmetry of space group R-3."]}, "run_times": {"this_property": ["r²SCAN+rVV10 single point with electric field gradients (10 atoms, 162 k-points): 62 s on 4 vCPUs (Intel Xeon).", "r²SCAN+rVV10 single point (10 atoms, 162 k-points): 64 s on 4 vCPUs (Intel Xeon).", "Together these used 8.4 vCPU-minutes."]}}